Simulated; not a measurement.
{"formula": "C8H5F3N2O", "space_group": "P-1", "property": "Bader charges", "method": {"name": "r²SCAN+rVV10, with Bader's analysis of the density", "program": "our DFT code", "known_error": "In our tests on over 100 crystals, our DFT code's and VASP's mean charges of an element differed by 0.01 e in the median, and by about 0.3 e at most, in perchlorates, where our DFT code's match a calculation with all the electrons."}, "notes": ["Sites are numbered by element in the order of the structure's list, and are given only where an element's atoms differ by 0.05 e or more.", "A Bader charge is not an oxidation state: in a salt it's usually smaller, and in an alloy it also counts how the atoms share the space.", "Our own script averages the atoms' charges, and gives any maximum of the density on a bond between two like atoms of a non-metal or metalloid to those atoms.", "The remaining notes are on the crystal's structure and ground state.", "In a crystal of molecules, the gap in r²SCAN+rVV10 was typically 35 to 45% narrower than by G₀W₀ in our tests."], "structure": {"cell": {"a": 7, "b": 7.109, "c": 8.31, "alpha": 106.2, "beta": 93.53, "gamma": 107.46}, "sites": [["C", "2i", 0.0173, 0.251, 0.0324], ["C", "2i", 0.0531, 0.2595, 0.3267], ["C", "2i", 0.0906, 0.2991, 0.8891], ["C", "2i", 0.1377, 0.3002, 0.1877], ["C", "2i", 0.1542, 0.8365, 0.6924], ["C", "2i", 0.1985, 0.8545, 0.9888], ["C", "2i", 0.2603, 0.897, 0.5565], ["C", "2i", 0.3645, 0.4043, 0.2096], ["H", "2i", 0.1453, 0.2991, 0.4483], ["H", "2i", 0.1702, 0.8108, 0.4318], ["H", "2i", 0.2867, 0.0626, 0.5779], ["H", "2i", 0.4077, 0.8751, 0.5619], ["H", "2i", 0.4243, 0.9639, 0.8578], ["O", "2i", 0.316, 0.9163, 0.1246], ["N", "2i", 0.1423, 0.3399, 0.7696], ["N", "2i", 0.2688, 0.8888, 0.8445], ["F", "2i", 0.4096, 0.6099, 0.2418], ["F", "2i", 0.4412, 0.3327, 0.0702], ["F", "2i", 0.4621, 0.3741, 0.3391]], "relaxed_in": "r²SCAN+rVV10", "starting_structure": "a measured one from the Crystallography Open Database"}, "values": {"mean_charges_e": {"C": 0.62, "H": 0.18, "O": -1.23, "N": -1.31, "F": -0.67}, "charges_of_unlike_sites_e": {"C1": 0.1, "C2": 0.05, "C3": 0.94, "C4": 0.01, "C5": 0.51, "C6": 1.46, "C7": -0.02, "C8": 1.9, "H1": 0.13, "H2": 0.09, "H3": 0.08, "H4": 0.07, "H5": 0.54, "N1": -1.27, "N2": -1.35}, "mean_basin_volumes_Å3": {"C": 8.4, "H": 5.4, "O": 16.8, "N": 16.9, "F": 14.1}}, "ground_state": {"method": "r²SCAN+rVV10", "program": "our DFT code", "energy_above_hull_meV_per_atom": 266, "magnetic_order": "none"}, "notes_on_the_results": {"notes": ["The remaining notes are on the crystal's structure and ground state.", "Its volume ends 10% smaller and its cell's b ends 6% shorter than in the measured structure from which it began. The calculation leaves out thermal and zero-point expansion."]}, "run_times": {"this_property": ["Our DFT code, r²SCAN+rVV10 single point with Bader charges (38 atoms, 120 k-points): 26 s on 16 vCPUs (AMD EPYC)."]}}